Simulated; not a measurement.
{"formula": "Co2NiZn8", "space_group": "Immm", "property": "orbital make-up of the electronic states", "method": {"name": "r²SCAN, with Löwdin's projections of the states", "program": "our DFT code", "known_error": "In our tests on 61 crystals, our DFT code and VASP agreed within 0.05 eV on a centre and 1 point on a share nine times in ten, but another choice of orbitals often changes a share by 10 to 60% of itself, and typically moves a centre by 0.1 eV, or by 0.3 for an early metal's d and 0.7 for a metal's p."}, "notes": ["Our DFT code projects the states on free atoms' orbitals, made orthogonal by Löwdin's method, and our own script averages over energy, so counts and shares are approximate.", "A shell's centre is the mean energy of the middle 80% of its filled states, over all its element's atoms, and its marks are the means around their 10% and 90% points. Its count includes its share of the bonds, so a formally empty shell has one too.", "In our tests against measurement (in arXiv:1505.05245 and arXiv:2007.11150), r²SCAN put the d states of Zn and Cd 1.6 to 3.2 eV too high.", "Energies are from the Fermi level, and states are counted down to −12 eV, or −17 for Zn 3d. A shell may have gaps between its marks, so its centre is a mean and needn't be a level. Weight in a distant band can pull a mark far out, and the centre too.", "Densities of states are of both spins, and are converged to about 5%, except beside narrow peaks and in dips. Those at the Fermi level are averaged over about 0.1 eV, so beside a steep edge they take in its tail.", "The remaining notes are on the crystal's structure and ground state.", "r²SCAN puts the magnetic metals Cr, Fe and Co too low in energy beside many of their compounds, so one that has been made can seem unstable, most of all where that element is among its competing phases.", "r²SCAN can give a metal moments that are too large, or that the real one lacks, and can choose the wrong order."], "caution": "Some of these results are doubtful; see the notes after them.", "structure": {"cell": {"a": 3.994, "b": 6.375, "c": 11.338}, "sites": [["Co", "4i", 0, 0, 0.2957], ["Ni", "2a", 0, 0, 0], ["Zn", "4h", 0, 0.1974, 0.5], ["Zn", "4j", 0.5, 0, 0.151], ["Zn", "8l", 0, 0.2898, 0.1433]], "relaxed_in": "r²SCAN", "starting_structure": "a calculated one from the Alexandria database"}, "values": {"filled_shells": {"Co 3d": {"electrons_per_atom": 8.0, "centre_eV": -2.5, "lower_mark_eV": -4.2, "upper_mark_eV": -1.1}, "Ni 3d": {"electrons_per_atom": 9.1, "centre_eV": -1.93, "lower_mark_eV": -3.2, "upper_mark_eV": -1.1}, "Zn 3d": {"electrons_per_atom": 10.0, "centre_eV": -7.75, "lower_mark_eV": -8.4, "upper_mark_eV": -7.1}}, "states_at_the_fermi_level_per_eV_per_atom": 0.26, "mean_states_per_eV_per_atom_in_ranges_from_the_fermi_level": {"−1.5 to 0 eV": 0.46, "−0.3 to 0 eV": 0.3, "0 to 0.3 eV": 0.34, "0 to 1.5 eV": 0.38}, "shares_at_the_fermi_level_percent": {"Co 3d": 33, "Ni 3d": 12, "Zn 3d": 2, "the rest": 54}, "states_at_the_fermi_level_per_eV_per_atom_of_its_element": {"Co 3d": 0.46, "Ni 3d": 0.33, "Zn 3d": 0.006}}, "ground_state": {"method": "r²SCAN", "program": "our DFT code", "energy_above_hull_meV_per_atom": 101, "magnetic_order": "antiferromagnetic"}, "notes_on_the_results": {"notes": ["Within 1.5 eV of the Fermi level the density of states, per eV and atom and averaged over about 0.1 eV, is highest (1.13) at the lower end of that range. Within 1.5 eV of the Fermi level it is lowest (0.23) at the upper end of that range.", "The rest of the states lies in shells that aren't named, such as most elements' outer s, or in no orbital, as between the atoms. At the Fermi level it is so large that the named shells are a poor description. Most metals' empty p shells aren't projected on, so their neighbours' counts and shares take in part of that weight."]}, "run_times": {"this_property": ["Our DFT code, r²SCAN single point with density of states (22 atoms, 162 k-points, 1,122-point k-mesh for the density of states, spin-polarised): 7.8 min on 16 vCPUs (Intel Xeon)."]}}